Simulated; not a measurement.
{"formula": "Hg2SO4", "space_group": "P2/c", "property": "relaxed structure and ground state", "method": {"name": "revPBE", "program": "dft", "in_general": "The crystal is relaxed with density functional theory in a plane-wave PAW code, using revPBE, a GGA functional, with spin. DFT starts from a learned potential's guess (PET-MAD or PET-OMat) where that lies near the starting structure, and from the starting structure too where the guess goes far. A few collinear magnetic orders are tried wherever a moment survives, and the relaxation keeps the starting symmetry unless such an order lowers it. All this is at 0 K, for perfectly ordered crystals, without zero-point energy, spin–orbit coupling, a Hubbard U or long-range dispersion forces."}, "caution": "Some of these results are doubtful; see the notes after them.", "structure": {"cell": {"a": 6.354, "b": 5, "c": 9.363, "beta": 88.39}, "sites": [["Hg", "4g", 0.3142, 0.0753, 0.0413], ["S", "2e", 0, 0.4044, 0.25], ["O", "4g", 0.0099, 0.2167, 0.117], ["O", "4g", 0.1967, 0.4428, 0.7573]], "relaxed_in": "revPBE", "starting_structure": "a measured one from the Crystallography Open Database", "before_relaxation": {"space_group": "P2/c", "cell": {"a": 6.277, "b": 4.429, "c": 8.36, "beta": 91.7}, "sites": [["Hg", "4g", 0.3068, 0.0529, 0.0203], ["S", "2e", 0, 0.4326, 0.25], ["O", "4g", 0.0038, 0.228, 0.1058], ["O", "4g", 0.1943, 0.3901, 0.7586]]}}, "values": {"volume_Å3_per_atom": 21.24, "density_g_per_cm3": 5.55, "formation_energy_eV_per_atom": -0.793, "band_gap_eV": 2.53, "least_direct_gap_eV": 2.66, "magnetic_order": "none"}, "measured": ["Measured at 295 K: a = 6.277 Å, b = 4.429 Å, c = 8.360 Å and β = 91.70° (Weil, Acta Crystallographica E, 2014; COD 2239823). The relaxed volume is 28.0% larger. In the measured cell, the relaxed fractional coordinates put every atom within 0.24 Å of its measured place. One Hg atom's nearest Hg in the measured crystal lies at 2.50 Å, and in the relaxed one those two lie 2.58 Å apart. One S atom's 4 nearest O in the measured crystal lie at a mean of 1.48 Å, and in the relaxed one the same atoms lie at a mean of 1.51 Å. Either the calculation or the measurement may be at fault, since published coordinates are often much less sure than the cell."], "notes_on_the_results": {"notes": ["Relaxed Hg₂SO₄: space group P2/c, 14 atoms in the primitive cell, 21.24 Å³ per atom, 5.55 g/cm³", "Neighbours: Hg has 1 O at 2.16 Å and 1 Hg at 2.58 Å (O–Hg–Hg 177°) [1 more O at 2.96 Å]. S has 4 O (2 at 1.47 and 2 at 1.56 Å). O1 has 1 S at 1.56 Å and 1 Hg at 2.16 Å (S–O–Hg 118°). O2 has 1 S at 1.47 Å.", "The strongest bonds, judged by their lengths, form chains, and the shortest contact between those is Hg–O at 2.96 Å.", "Formation energy: −0.793 eV per atom, from fcc Hg (space group Fm-3m; revPBE puts this form 1 meV per atom lower than α-Hg), orthorhombic S₈ (space group Fddd) and O₂ molecules.", "Magnetism: no moments survive from a start with parallel spins.", "Band gap (revPBE): 2.53 eV, indirect, from the zone-boundary point k = (0.5, 0.5, 0) to the zone-boundary point k = (0.5, 0, 0). The least direct gap is 2.66 eV, at the zone-boundary point k = (0.5, 0, 0). Here k is in the reciprocal axes of the conventional cell."], "on_the_method": {"caveats": ["Its layers, chains or molecules are all but unbound in this functional, so its volume probably depends on where the relaxation stopped."]}}, "run_times": {"this_calculation": ["revPBE single point (14 atoms, 48 k-points, spin-polarised): 7 s on 4 vCPUs (AMD EPYC).", "revPBE relaxation, 2 runs (14 atoms): 6 s (36 k-points, 2 steps) and 19 s (48 k-points, 12 steps) on 4 vCPUs (AMD EPYC).", "revPBE relaxation (14 atoms, 120 k-points, 2 steps): 9 s on 16 vCPUs (AMD EPYC).", "revPBE single point with band energies (14 atoms, 36 k-points, bands at 93 k-points): 7 s on 16 vCPUs (AMD EPYC).", "revPBE single point with band energies (14 atoms, 36 k-points, bands at 26 k-points): 7 s on 4 vCPUs (AMD EPYC).", "Together these used 6.9 vCPU-minutes."]}}